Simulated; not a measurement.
{"material": "amorphous SiO₂/largely crystalline HfO₂ with an oxide layer of 75% Nb and 25% Y", "family": "dipole layers between amorphous silica and largely crystalline hafnia", "design": {"dopant": "Y", "codopant": "Nb", "share": 75}, "added_cations_1e14_per_cm2": {"Nb": 5.44, "Y": 1.81}, "method": "Learned potentials made this structure. NEP89 quenched the two films, and PET-MAD relaxed them, and then, with every mass set to 25 u, melted the middle of the stack at 5000 K, held it at 3200 K for 4.5 ps, cooled it to 1400 K in 9 ps and then to 100 K, and relaxed it. r²SCAN at 500 eV (PAW, Γ point, dipole correction) then relaxed it for up to 12 steps, towards 0.12 eV/Å. Atoms tagged 0 stayed where the potentials put them, and those tagged 2 moved as one body. The undoped stacks' and crystalline oxides' values were calculated beforehand in the DFT code, with the same PAW files. A threshold shift is the vacuum step of a blank, which is the same stack with a layer of HfO₂, less this stack's.", "check_against_measurements": "This method missed its check: for six elements, differences between mean shifts were 0.32 V off, where 0.25 was allowed and predicting no change gives 0.44. That supports a large change's direction, and not its size. The other quantities are unchecked. No measured shift was compared for Nb. Measured with Y alone, in other stacks: −0.14 V for 0.1 nm of its oxide, and −0.22 V for 0.7 nm (Zheng et al., IEEE Transactions on Electron Devices, 2022).", "limits": "There is no silicon channel, gate metal or fixed charge, and the layer was put at the interface by hand. The potentials have no explicit long-range electrostatics. PET-MAD's energies favour large dipoles more than r²SCAN's do, so it probably exaggerates differences between layers. The slab's free faces can set its gap. The melt's height is fixed by an assumed volume for each oxide, which the added thickness mostly repeats.", "note": "This is one small glass. Its step scatters from glass to glass by 0.6 to 1.2 V, depending on the layer, so only the mean of many is a prediction. A state's shares are as the DFT code divides it among the atoms, and another division would give other shares.", "zero_of_the_shifts": "The blank only adds HfO₂ to HfO₂, which should shift nothing, yet its vacuum step lies 0.26 ± 0.05 V from that of the stack with no layer, for an unknown cause. So the zero of these shifts is unsure by about that much, and those from the blank were mostly more negative than the measured ones. This layer's mean shift is negative from the blank and positive from the stack with no layer, so the calculation doesn't show which way it moves a threshold.", "threshold_shift_of_all_cells_V": {"mean": -0.268, "standard_error": 0.062, "cells": 126, "mean_from_the_stack_with_no_layer": 0.007}, "r2SCAN": {"vacuum_step_hafnia_less_silica_eV": -2.792, "slab_gap_eV": 2.497, "highest_filled_state_shares": {"Si": 0.04, "O": 0.95, "Hf": 0.0, "Y": 0.01, "Nb": 0.0}, "lowest_empty_state_shares": {"Si": 0.0, "O": 0.32, "Hf": 0.06, "Y": 0.0, "Nb": 0.62}, "threshold_shift_V": 0.71, "largest_force_left_eV_per_angstrom": 0.277, "dopants": {"Nb": {"effective_coordination_number": 4.45, "oxygen_bond_angstrom": 1.912, "share_of_its_oxygens_on_Si": 0.35, "share_of_its_oxygens_on_Hf": 0.5}, "Y": {"effective_coordination_number": 4.08, "oxygen_bond_angstrom": 2.185, "share_of_its_oxygens_on_Si": 0.56, "share_of_its_oxygens_on_Hf": 0.22}}, "Si_O_Si_bridges": 41, "oxygens_on_one_Si": 14, "O_O_bonds": 0}, "structure_from_the_learned_potentials": {"cell_angstrom": [10.5, 10.5, 30.0], "elements": "Si Si Si O O Si O Si O O O O O Si O Si O Si O O O Si O O Si O O O O O Si Si Si O Si Si O Si O O O O Si O Si O O O O O Si Si O O O Si Si O O O Si O O Si O O O O O O O O Hf O O O Hf O O O O O O O O O O O Hf Hf O O O O Hf O Hf Hf Hf Hf Hf O O O O Hf O Hf O Hf Hf O O O O Hf O O Hf O Hf Hf Hf O O Hf Hf O Hf Hf O O O O Hf O O O O O O O O O Y O O Nb Nb Nb O Y O Nb O O O Nb O O O O O O O O O O Nb O", "tags": "10000010011110101010001000001111110011000001101000111111111011110110100012221221221222211111122111212121121212221121112221122111221221211122122111111111111111111111111111", "positions_angstrom": [[3.316, 4.992, 11.473], [4.351, 6.326, 9.016], [2.448, 8.462, 8.167], [2.838, 4.144, 6.327], [7.627, 9.33, 5.469], [5.653, 1.527, 7.916], [5.179, 0.722, 9.219], [7.677, 0.293, 6.164], [6.146, 0.677, 6.597], [8.738, 1.069, 9.973], [6.526, 7.818, 11.82], [3.989, 6.206, 10.577], [5.903, 6.965, 15.166], [7.079, 5.138, 6.269], [6.326, 10.444, 12.26], [1.261, 4.443, 6.577], [10.22, 3.628, 10.56], [0.442, 7.311, 6.518], [4.46, 9.27, 10.894], [1.574, 8.473, 6.784], [0.241, 3.421, 5.776], [9.214, 2.897, 6.092], [8.653, 6.557, 12.766], [8.537, 1.519, 5.433], [8.112, 7.9, 6.099], [5.745, 7.101, 8.858], [7.882, 7.853, 7.72], [10.353, 6.924, 7.968], [6.654, 5.146, 11.832], [0.661, 0.119, 11.23], [0.154, 7.439, 9.508], [10.252, 9.317, 11.649], [7.461, 6.514, 11.672], [0.429, 6.058, 10.276], [7.291, 6.694, 8.709], [4.309, 4.074, 7.005], [4.663, 8.634, 13.444], [5.525, 9.046, 12.111], [3.362, 9.729, 8.515], [4.557, 2.524, 7.318], [8.149, 4.062, 5.708], [8.451, 0.153, 7.581], [8.473, 1.536, 8.45], [9.72, 8.465, 10.333], [3.95, 10.418, 9.87], [7.405, 5.312, 7.861], [1.5, 8.334, 9.446], [3.285, 7.091, 8.081], [7.002, 2.208, 8.52], [9.685, 7.836, 5.665], [4.718, 8.09, 14.983], [5.982, 3.737, 12.279], [8.008, 6.508, 10.126], [2.29, 4.237, 10.445], [5.123, 6.423, 18.949], [10.261, 3.164, 12.134], [1.847, 1.026, 11.804], [8.865, 9.942, 12.223], [1.22, 2.458, 12.268], [4.376, 4.826, 8.44], [9.447, 5.7, 13.909], [4.419, 3.859, 11.869], [0.654, 8.456, 12.611], [0.849, 4.562, 9.815], [0.984, 4.418, 8.196], [2.992, 0.972, 10.65], [2.639, 1.178, 17.235], [9.368, 2.627, 7.69], [10.014, 4.355, 13.194], [7.318, 6.586, 5.535], [1.026, 5.926, 5.939], [5.529, 4.662, 6.08], [1.224, 9.801, 20.498], [3.818, 6.389, 22.745], [6.305, 1.143, 24.504], [3.818, 9.888, 22.746], [6.504, 2.874, 20.363], [6.348, 6.389, 22.547], [1.101, 6.385, 22.568], [5.214, 4.675, 20.874], [6.304, 4.64, 24.501], [3.506, 1.135, 24.565], [5.008, 9.718, 18.902], [8.745, 8.137, 24.567], [1.06, 4.636, 24.524], [6.305, 8.145, 24.497], [9.075, 2.882, 22.752], [7.528, 0.648, 15.702], [6.496, 9.9, 20.399], [3.814, 8.043, 19.32], [2.59, 6.418, 18.938], [10.457, 2.791, 19.134], [2.538, 8.186, 20.816], [6.347, 9.896, 22.543], [2.357, 6.386, 24.148], [7.931, 2.822, 18.827], [1.168, 6.452, 20.458], [9.217, 4.599, 19.09], [10.192, 1.134, 23.047], [9.148, 1.15, 19.306], [7.598, 9.887, 24.132], [1.763, 9.988, 15.513], [1.102, 9.887, 22.566], [4.851, 2.975, 19.039], [2.528, 4.592, 20.782], [2.357, 2.884, 24.147], [5.64, 1.151, 17.405], [10.19, 4.634, 23.05], [5.23, 8.13, 20.903], [7.598, 6.387, 24.134], [2.357, 9.886, 24.148], [9.074, 9.885, 22.75], [0.037, 8.138, 20.977], [5.211, 1.091, 20.749], [6.35, 2.885, 22.544], [1.408, 2.891, 20.521], [10.483, 1.1, 20.948], [7.716, 1.098, 20.719], [7.598, 2.883, 24.133], [3.505, 8.136, 24.564], [4.936, 4.638, 23.028], [3.827, 4.766, 19.288], [6.574, 6.381, 20.392], [1.102, 2.88, 22.565], [3.82, 2.887, 22.748], [8.944, 8.054, 18.464], [4.037, 1.105, 18.735], [8.295, 5.416, 15.123], [4.935, 8.14, 23.026], [4.938, 1.138, 23.027], [4.352, 1.762, 15.111], [1.061, 8.137, 24.524], [8.744, 4.633, 24.565], [6.142, 4.612, 16.735], [10.191, 8.136, 23.05], [7.713, 4.694, 20.513], [10.242, 9.837, 19.093], [10.438, 1.135, 17.253], [1.062, 1.138, 24.524], [8.748, 1.133, 24.566], [7.894, 6.072, 18.265], [9.075, 6.386, 22.755], [3.504, 4.638, 24.562], [7.754, 10.176, 18.591], [6.285, 2.628, 15.692], [2.286, 9.379, 18.574], [5.215, 9.342, 15.918], [7.087, 6.108, 16.341], [0.991, 9.94, 17.2], [7.867, 0.992, 11.648], [2.446, 1.166, 20.137], [1.838, 7.25, 13.846], [6.254, 3.478, 13.834], [6.66, 10.114, 16.858], [2.556, 0.611, 13.234], [7.688, 8.096, 20.145], [7.513, 8.167, 16.981], [2.673, 1.204, 15.025], [10.463, 4.656, 20.837], [1.523, 2.692, 15.378], [9.103, 2.098, 12.553], [10.214, 6.471, 19.012], [10.327, 8.574, 16.946], [2.263, 3.57, 18.412], [0.105, 6.418, 14.687], [10.15, 4.166, 17.126], [2.634, 5.641, 12.742], [6.674, 2.494, 11.475], [0.923, 2.888, 17.19], [3.318, 7.548, 15.448]]}, "structure_after_r2SCAN": {"cell_angstrom": [10.5, 10.5, 30.0], "elements": "Si Si Si O O Si O Si O O O O O Si O Si O Si O O O Si O O Si O O O O O Si Si Si O Si Si O Si O O O O Si O Si O O O O O Si Si O O O Si Si O O O Si O O Si O O O O O O O O Hf O O O Hf O O O O O O O O O O O Hf Hf O O O O Hf O Hf Hf Hf Hf Hf O O O O Hf O Hf O Hf Hf O O O O Hf O O Hf O Hf Hf Hf O O Hf Hf O Hf Hf O O O O Hf O O O O O O O O O Y O O Nb Nb Nb O Y O Nb O O O Nb O O O O O O O O O O Nb O", "tags": "10000010011110101010001000001111110011000001101000111111111011110110100012221221221222211111122111212121121212221121112221122111221221211122122111111111111111111111111111", "positions_angstrom": [[3.276, 5.059, 11.522], [4.351, 6.326, 9.016], [2.448, 8.462, 8.167], [2.838, 4.144, 6.327], [7.627, 9.33, 5.469], [5.653, 1.527, 7.916], [5.239, 0.68, 9.217], [7.677, 0.293, 6.164], [6.146, 0.677, 6.597], [8.723, 1.064, 9.988], [6.424, 7.697, 11.749], [3.972, 6.215, 10.578], [5.96, 6.786, 15.096], [7.079, 5.138, 6.269], [6.351, 10.285, 12.253], [1.261, 4.443, 6.577], [10.196, 3.576, 10.497], [0.442, 7.311, 6.518], [4.363, 9.326, 10.909], [1.574, 8.473, 6.784], [0.241, 3.421, 5.776], [9.214, 2.897, 6.092], [8.497, 6.419, 12.79], [8.537, 1.519, 5.433], [8.112, 7.9, 6.099], [5.745, 7.101, 8.858], [7.882, 7.853, 7.72], [10.353, 6.924, 7.968], [6.64, 5.032, 11.508], [0.785, 0.02, 11.246], [0.152, 7.426, 9.509], [10.303, 9.292, 11.69], [7.41, 6.432, 11.587], [0.38, 6.037, 10.281], [7.291, 6.694, 8.709], [4.309, 4.074, 7.005], [4.611, 8.487, 13.381], [5.464, 8.954, 12.047], [3.362, 9.729, 8.515], [4.557, 2.524, 7.318], [8.149, 4.062, 5.708], [8.451, 0.153, 7.581], [8.473, 1.536, 8.45], [9.76, 8.454, 10.384], [3.945, 10.456, 9.818], [7.405, 5.312, 7.861], [1.51, 8.3, 9.45], [3.285, 7.091, 8.081], [7.002, 2.208, 8.52], [9.685, 7.836, 5.665], [4.862, 8.013, 14.916], [5.949, 3.742, 12.207], [8.067, 6.556, 10.099], [2.235, 4.27, 10.535], [5.955, 6.425, 18.231], [10.224, 3.104, 12.06], [1.922, 1.066, 11.635], [8.93, 9.974, 12.242], [1.158, 2.368, 12.225], [4.376, 4.826, 8.44], [9.423, 5.595, 13.846], [4.354, 3.902, 11.954], [0.627, 8.427, 12.721], [0.828, 4.557, 9.807], [0.984, 4.418, 8.196], [2.922, 1.097, 10.357], [3.386, 1.023, 16.702], [9.368, 2.627, 7.69], [10.072, 4.316, 13.113], [7.318, 6.586, 5.535], [1.026, 5.926, 5.939], [5.529, 4.662, 6.08], [1.946, 9.651, 19.913], [4.606, 6.229, 22.147], [7.094, 0.983, 23.906], [4.606, 9.729, 22.149], [7.253, 2.71, 19.776], [7.136, 6.23, 21.949], [1.889, 6.225, 21.97], [5.986, 4.63, 20.191], [7.093, 4.48, 23.904], [4.294, 0.975, 23.967], [5.8, 9.565, 18.341], [9.533, 7.977, 23.97], [1.848, 4.476, 23.926], [7.093, 7.986, 23.899], [9.863, 2.722, 22.155], [8.06, 0.505, 15.141], [7.289, 9.728, 19.821], [4.542, 7.923, 18.712], [3.385, 6.277, 18.352], [11.186, 2.668, 18.601], [3.292, 8.03, 20.228], [7.135, 9.736, 21.945], [3.145, 6.226, 23.55], [8.643, 2.693, 18.214], [1.955, 6.293, 19.849], [9.95, 4.453, 18.559], [10.981, 0.974, 22.45], [9.914, 1.0, 18.704], [8.386, 9.727, 23.534], [2.4, 9.946, 14.929], [1.89, 9.727, 21.969], [5.465, 2.74, 18.676], [3.334, 4.458, 20.119], [3.145, 2.725, 23.549], [6.388, 1.101, 16.989], [10.978, 4.474, 22.452], [5.996, 7.95, 20.305], [8.386, 6.227, 23.536], [3.145, 9.726, 23.55], [9.862, 9.725, 22.153], [0.804, 7.973, 20.392], [5.97, 0.869, 20.221], [7.138, 2.725, 21.947], [2.214, 2.806, 19.925], [11.21, 0.911, 20.354], [8.466, 0.957, 20.106], [8.386, 2.723, 23.536], [4.293, 7.976, 23.966], [5.724, 4.479, 22.43], [4.673, 4.63, 18.533], [7.368, 6.237, 19.792], [1.89, 2.72, 21.968], [4.609, 2.728, 22.151], [9.64, 7.896, 17.83], [4.75, 0.894, 18.252], [8.333, 5.093, 15.093], [5.723, 7.98, 22.428], [5.726, 0.979, 22.43], [5.199, 1.509, 14.602], [1.849, 7.978, 23.927], [9.532, 4.473, 23.968], [6.198, 4.433, 16.735], [10.979, 7.977, 22.452], [8.49, 4.491, 20.021], [10.962, 9.665, 18.503], [11.198, 1.005, 16.71], [1.85, 0.978, 23.927], [9.536, 0.973, 23.968], [8.509, 5.908, 17.882], [9.863, 6.226, 22.158], [4.292, 4.478, 23.965], [8.507, 10.03, 17.972], [6.989, 2.646, 15.34], [3.053, 9.327, 18.058], [5.651, 9.267, 15.615], [7.173, 5.976, 16.262], [1.748, 9.805, 16.63], [7.827, 0.92, 11.639], [3.178, 1.034, 19.624], [1.815, 7.296, 13.995], [6.36, 3.747, 13.755], [7.254, 9.991, 16.349], [3.004, 0.776, 12.846], [8.492, 7.98, 19.59], [8.011, 7.976, 16.535], [3.471, 1.163, 14.601], [11.248, 4.524, 20.262], [2.407, 2.736, 14.924], [9.003, 2.136, 12.537], [10.932, 6.324, 18.422], [11.058, 8.446, 16.343], [2.982, 3.47, 17.803], [0.01, 6.381, 14.656], [10.805, 4.041, 16.578], [2.644, 5.77, 12.797], [6.534, 2.365, 11.545], [1.618, 2.809, 16.631], [3.496, 7.634, 15.633]]}, "run_times": ["melt and quench of 2 cells with the learned potential PET-MAD, 64 runs (170 atoms): 3,307 to 7,091 s each on 4 vCPUs (AMD EPYC, Intel Xeon).", "r²SCAN relaxation, 127 runs (170 atoms): 112 to 1,051 s each on 16 vCPUs (AMD EPYC, Intel Xeon).", "HSE06 single point, 4 runs (170 atoms): 429 to 949 s each on 16 vCPUs (AMD EPYC, Intel Xeon)."]}